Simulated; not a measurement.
{"formula": "CoRuIr", "space_group": "Cmcm", "property": "relaxed structure and formation energy", "method": {"name": "r²SCAN", "program": "our DFT code", "known_error": "On magnetic metals in our tests, it missed measured formation enthalpies by 0.08 eV per atom and volumes by 2% on average. Its competing phases and elements may have used any of our builds. Put on one zero, their energies agreed within 0.13 meV per atom in nine of ten, but about one magnetic run in fifty ended in another state."}, "notes": ["A learned potential took the relaxation's first steps, and DFT finished it. No distortion of lower symmetry was looked for, except any that an order of spins or orbitals brings, so the crystal may be unstable against one.", "The values with spin–orbit coupling rest on a further run, with no atom moved and the spins started along c. All the others leave it out. In our tests on six compounds, our DFT code and VASP differed by 0.01 eV per atom on average in the coupling's effect on the formation energy.", "The hull is built from a list of measured and predicted phases of these elements, in the same method. Most of those were relaxed by a learned potential and then loosely by DFT, which in a few left the potential's cell as it was.", "In our tests the cohesive energies of 22 transition metals missed by 0.4 eV per atom on average, and a compound carries its elements' errors in proportion.", "The states at the Fermi level are averaged over about 0.1 eV.", "The formation energy is relative to ferromagnetic fcc Co (lower in r²SCAN than its usual form), hcp Ru and fcc Ir.", "Our list of phases has no other structure of this formula, so none was compared.", "r²SCAN puts the magnetic metals Cr, Fe and Co too low in energy beside many of their compounds, so one that has been made can seem unstable, most of all where that element is among its competing phases. In our tests, the formation energies of CoSb, Co₂P, Zr₂Co, HfCo₂, FeGe, FeSi and Cr₃Si lay about 0.1 to 0.2 eV per atom above measured ones, but those of Pt's alloys with Cr or Fe (CrPt₃, FePt, FePt₃ and Fe₃Pt) lay about as far below.", "r²SCAN can give a metal moments that are too large, or that the real one lacks, and can choose the wrong order."], "structure": {"cell": {"a": 2.677, "b": 13.66, "c": 4.261}, "sites": [["Co", "4c", 0, 0.2232, 0.25], ["Ru", "4c", 0, 0.5587, 0.25], ["Ir", "4c", 0, 0.8846, 0.25]], "relaxed_in": "r²SCAN", "before_relaxation": {"source": "a calculated one from the Alexandria database", "space_group": "Cmcm", "cell": {"a": 2.699, "b": 13.743, "c": 4.276}, "sites": [["Co", "4c", 0, 0.2235, 0.25], ["Ru", "4c", 0, 0.5589, 0.25], ["Ir", "4c", 0, 0.8834, 0.25]]}}, "values": {"formation_energy_eV_per_atom": 0.051, "energy_above_hull_meV_per_atom": 86, "cohesive_energy_eV_per_atom": 6.0, "band_gap_eV": 0.0, "states_at_fermi_level_per_eV_per_atom": 1.05, "unenhanced_sommerfeld_coefficient_mJ_per_K2_per_mol_of_atoms": 2.47, "density_g_per_cm3": 15.02, "volume_Å3_per_atom": 12.98, "magnetic_order": "antiferromagnetic", "kind_of_order_is_decided_in_this_method": true, "net_moment_μB_per_formula_unit": 0.0, "formation_energy_with_spin_orbit_eV_per_atom": 0.041, "band_gap_with_spin_orbit_eV": 0.0, "states_at_fermi_level_with_spin_orbit_per_eV_per_atom": 1.04, "dimensions_of_bonding": 3, "is_polar": false, "nearest_neighbours_Å": {"Co–Ir": 2.58, "Co–Ru": 2.62}, "neighbours": {"Co": "4 Ir (2 at 2.58 and 2 at 2.59 Å), 2 Ru at 2.62 Å and 6 Co (4 at 2.62 and 2 at 2.68 Å) [anticuboctahedron]", "Ru": "2 Co at 2.62 Å, 6 Ir (4 at 2.63 and 2 at 2.73 Å) and 4 Ru (2 at 2.67 and 2 at 2.68 Å) [anticuboctahedron]", "Ir": "4 Co (2 at 2.58 and 2 at 2.59 Å), 6 Ru (4 at 2.63 and 2 at 2.73 Å) and 2 Ir at 2.68 Å [anticuboctahedron]"}, "lowest_mixture_of_other_formulas": [{"formula": "RuIr", "space_group": "Pmma", "share_of_atoms": 0.667, "formation_energy_eV_per_atom": -0.052, "structure_is_from": "our own calculations"}, {"formula": "Co", "share_of_atoms": 0.333}], "energy_above_that_mixture_meV_per_atom": 86}, "run_times": {"relaxation_and_ground_state": ["The learned potential PET-OMat, first guess at the structure, which DFT may not use (6 atoms): 12 s on 4 vCPUs (AMD EPYC).", "Our DFT code, r²SCAN single point, 10 runs: from 9 s (6 atoms, 400 k-points, light settings) to 35 s (6 atoms, 1,120 k-points, spin-polarised) on 4 vCPUs (AMD EPYC), summing to 2.9 min.", "Our DFT code, r²SCAN single point, 7 runs (spin-polarised): from 8 s (12 atoms, 225 k-points, light settings) to 43 s (24 atoms, 160 k-points, light settings) on 16 vCPUs, summing to 2.2 min.", "Our DFT code, r²SCAN relaxation, 5 runs (spin-polarised): from 11 s (6 atoms, 480 k-points, 5 steps) to 45 s (12 atoms, 240 k-points, 7 steps) on 16 vCPUs, summing to 2.0 min.", "Our DFT code, r²SCAN single point with band energies (12 atoms, 560 k-points, bands at 269 k-points, spin-polarised): 25 s on 16 vCPUs (AMD EPYC).", "Our DFT code, r²SCAN single point with density of states (12 atoms, 144 k-points, 1,152-point k-mesh for the density of states, spin-polarised): 24 s on 16 vCPUs (AMD EPYC).", "Our DFT code, r²SCAN+SOC single point with density of states (12 atoms, 144 k-points, 1,152-point k-mesh for the density of states): 48 s on 16 vCPUs (AMD EPYC).", "Together these used 1.8 vCPU-hours."]}}